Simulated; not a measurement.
{"formula": "La2YMgFe", "space_group": "P4/mmm", "property": "orbital make-up of the electronic states", "method": {"name": "r²SCAN, with Löwdin's projections of the states", "program": "our DFT code", "known_error": "In our tests on 61 crystals, our DFT code and VASP agreed within 0.05 eV on a centre and 1 point on a share nine times in ten, but another choice of orbitals often changes a share by 10 to 60% of itself, and typically moves a centre by 0.1 eV, or by 0.3 for an early metal's d and 0.7 for a metal's p."}, "notes": ["Our DFT code projects the states on free atoms' orbitals, made orthogonal by Löwdin's method, and our own script averages over energy, so counts and shares are approximate.", "A shell's centre is the mean energy of the middle 80% of its filled states, over all its element's atoms, and its marks are the means around their 10% and 90% points. Its count includes its share of the bonds, so a formally empty shell has one too.", "Energies are from the Fermi level, and states are counted down to −12 eV, or −17 for La 5d and Y 4d. A shell may have gaps between its marks, so its centre is a mean and needn't be a level. Weight in a distant band can pull a mark far out, and the centre too.", "Densities of states are of both spins, and are converged to about 5%, except beside narrow peaks and in dips. Those at the Fermi level are averaged over about 0.1 eV, so beside a steep edge they take in its tail.", "The rest of the states lies in shells that aren't named, such as most elements' outer s, or in no orbital, as between the atoms. Most metals' empty p shells aren't projected on, so their neighbours' counts and shares take in part of that weight.", "The d shells of La and Y are wide enough to take in part of the neighbours' states, so their weight in the filled states and at the Fermi level can be too high.", "The f shell of La is empty in the free atom, so its count is mixed in from other states, and its weight in the filled states and at the Fermi level depends much on the projection.", "The remaining notes are on the crystal's structure and ground state.", "r²SCAN puts the magnetic metals Cr, Fe and Co too low in energy beside many of their compounds, so one that has been made can seem unstable, most of all where that element is among its competing phases."], "caution": "The crystal's structure or ground state is in some doubt; see the notes after the results.", "values": {"filled_shells": {"La 5d": {"electrons_per_atom": 2.6, "centre_eV": -1.54, "lower_mark_eV": -2.7, "upper_mark_eV": -0.2}, "La 4f": {"electrons_per_atom": 0.2, "centre_eV": -1.01, "lower_mark_eV": -2.0, "upper_mark_eV": -0.1}, "Y 4d": {"electrons_per_atom": 1.9, "centre_eV": -1.26, "lower_mark_eV": -2.7, "upper_mark_eV": -0.2}, "Fe 3d": {"electrons_per_atom": 7.0, "centre_eV": -1.53, "lower_mark_eV": -2.2, "upper_mark_eV": -0.7}}, "states_at_the_fermi_level_per_eV_per_atom": 1.1, "mean_states_per_eV_per_atom_in_ranges_from_the_fermi_level": {"−1.5 to 0 eV": 1.15, "−0.3 to 0 eV": 1.08, "0 to 0.3 eV": 1.24, "0 to 1.5 eV": 0.95}, "shares_at_the_fermi_level_percent": {"La 5d": 37, "Y 4d": 23, "Fe 3d": 14, "La 4f": 6, "the rest": 20}, "states_at_the_fermi_level_per_eV_per_atom_of_its_element": {"La 5d": 1.03, "La 4f": 0.17, "Y 4d": 1.28, "Fe 3d": 0.76}}, "structure": {"cell": {"a": 5.171, "c": 5.542}, "sites": [["La", "2e", 0, 0.5, 0.5], ["Y", "1a", 0, 0, 0], ["Mg", "1c", 0.5, 0.5, 0], ["Fe", "1b", 0, 0, 0.5]], "relaxed_in": "r²SCAN", "starting_structure": "a calculated one from the Alexandria database"}, "ground_state": {"method": "r²SCAN", "program": "our DFT code", "energy_above_hull_meV_per_atom": 195, "magnetic_order": "antiferromagnetic", "kind_of_order_is_decided_in_this_method": false}, "notes_on_the_results": {"notes": ["Within 1.5 eV of the Fermi level the density of states, per eV and atom and averaged over about 0.1 eV, is highest (1.55) at the lower end of that range. Within 1.5 eV of the Fermi level it is lowest (0.73) at +0.55 eV.", "The remaining notes are on the crystal's structure and ground state.", "The magnetic order is undecided, since the lowest states are too close to rank with confidence. DFT often gives a metal weak moments that the real one lacks, so this one's may not be real."]}, "run_times": {"this_property": ["Our DFT code, r²SCAN single point with density of states, 4 runs (10 atoms, 1,014-point k-mesh for the density of states, spin-polarised): from 54 s (196 k-points) to 1.7 min (605 k-points) on 16 vCPUs (AMD EPYC), summing to 5.2 min."]}}